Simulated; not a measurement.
{"formula": "AgAu2PS4", "space_group": "I222", "property": "dielectric response", "method": {"name": "r²SCAN perturbation theory for the field, and r²SCAN+rVV10 finite displacements for the vibrations, at 0 K", "program": "dft", "known_error": "In our tests against measurements, in r²SCAN, electronic permittivities over 5, in transition metals' compounds, were typically 16% too high (12 crystals)."}, "notes": ["In our tests on crystals that have gaps under 1.5 eV and no Pb or Bi, the electronic permittivity was up to 40% off.", "The indices and the reflectance, at normal incidence, hold well below the gap and above the vibrations, and the polarisability is by Clausius and Mossotti's relation. A single permittivity is a mean over directions, and the single index and the reflectance follow from the mean electronic permittivity. The principal indices are listed lowest first, and the birefringence is their spread.", "Tensors have x along a and y in the plane of a and b, and a Born tensor is that of the atom at its site's listed position, with a row for each direction of the field.", "The listed frequencies are harmonic, at Γ and transverse, with each degenerate set given once, and a negative one is imaginary. Stability away from Γ wasn't calculated.", "The values leave out spin–orbit coupling.", "The remaining notes are on the crystal's structure and ground state.", "r²SCAN+rVV10 puts Cu's and Ag's filled d levels too high, so such a compound's gap is typically 0.6 to 1.1 eV too narrow, and can close.", "With spin–orbit coupling a gap in r²SCAN+rVV10 is usually too narrow, so it needn't be nearer the real one than the gap without."], "structure": {"cell": {"a": 6.026, "b": 6.352, "c": 8.967}, "sites": [["Ag", "2a", 0, 0, 0], ["Au", "4h", 0.5, 0.2561, 0], ["P", "2d", 0, 0.5, 0], ["S", "8k", 0.1847, 0.3118, 0.8558]], "relaxed_in": "r²SCAN+rVV10", "starting_structure": "a calculated one from the Alexandria database"}, "values": {"static_permittivity": null, "electronic_permittivity": 6.84, "ionic_permittivity": null, "refractive_index": 2.62, "principal_refractive_indices": [2.348, 2.727, 2.752], "birefringence": 0.404, "reflectance_below_the_gap": 0.2, "electronic_polarisability_Å3_per_formula_unit": 27.1, "static_permittivity_tensor": null, "electronic_permittivity_tensor": [[7.57, 0, 0], [0, 7.44, 0], [0, 0, 5.51]], "born_charges_e": [{"site": "Ag", "mean": 0.98, "tensor": [[0.75, 0, 0], [0, 1.53, 0], [0, 0, 0.65]]}, {"site": "Au", "mean": 0.51, "tensor": [[0.53, 0, 0.13], [0, 0.59, 0], [0.15, 0, 0.42]]}, {"site": "P", "mean": 2.69, "tensor": [[3.28, 0, 0], [0, 3.29, 0], [0, 0, 1.49]]}, {"site": "S", "mean": -1.17, "tensor": [[-1.27, 0.35, 0.43], [0.31, -1.5, -0.35], [0.18, -0.19, -0.75]]}], "infrared_active_frequencies_cm-1": [-56, 10, 52, 75, 78, 114, 137, 163, 170, 219, 256, 302, 323, 341, 482, 491, 521], "permittivity_that_each_adds": null, "other_optical_frequencies_cm-1": [64, 225, 335, 378], "highest_polar_longitudinal_frequency_cm-1": 528}, "ground_state": {"method": "r²SCAN+rVV10", "program": "dft", "energy_above_hull_meV_per_atom": 40, "magnetic_order": "none"}, "notes_on_the_results": {"notes": ["Light that passes straight through the layers has indices of 2.727 and 2.752, which differ by 0.025.", "The static permittivity is too unsure to count as a result. A vibration at Γ is imaginary, at 56i cm⁻¹, so in r²SCAN+rVV10 the crystal would distort, unless zero-point motion or heat holds it. The ions' response holds only at a minimum. Moving the atoms along the vibration at 56i cm⁻¹ would lower the space group to C2. From the electrons and the real vibrations alone, the static permittivity would be 8.56 along a, 9.27 along b and 12.2 along c, with a mean of 10.0.", "The lowest optical vibration's kinetic energy is 71% Ag, 15% Au and 13% S, and the highest one's 64% P and 36% S."]}, "run_times": {"this_property": ["r²SCAN+rVV10 finite-difference Γ-point phonons with their ground state (8 atoms, 108 k-points): 46 s on 16 vCPUs (AMD EPYC).", "r²SCAN DFPT permittivity and Born charges with their ground state (8 atoms, 108 k-points, further k-points of its own for the field's response): 33 s on 16 vCPUs (AMD EPYC).", "Together these used 21 vCPU-minutes."]}}